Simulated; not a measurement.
{"formula": "NiRhBO5", "space_group": "P-1", "property": "Bader charges", "method": {"name": "r²SCAN+U (U = 2.4 eV on Ni), with Bader's analysis of the density", "program": "our DFT code", "known_error": "In our tests on over 100 crystals, our DFT code's and VASP's mean charges of an element differed by 0.01 e in the median, and by about 0.3 e at most, in perchlorates, where our DFT code's match a calculation with all the electrons."}, "notes": ["Sites are numbered by element in the order of the structure's list, and are given only where an element's atoms differ by 0.05 e or more.", "A Bader charge is not an oxidation state: in a salt it's usually smaller, and in an alloy it also counts how the atoms share the space.", "Our own script averages the atoms' charges, and gives any maximum of the density on a bond between two like atoms of a non-metal or metalloid to those atoms.", "Electrons between the atoms, as in an electride, count as an atom's unless the density has a maximum there.", "The remaining notes are on the crystal's structure and ground state.", "r²SCAN+U can choose the wrong magnetic order, or give one to a crystal that really has none.", "With a U, an order of the d orbitals can distort a crystal far more than it really does."], "caution": "The crystal's structure or ground state is in some doubt; see the notes after the results.", "structure": {"cell": {"a": 4.935, "b": 5.168, "c": 6.849, "alpha": 106.57, "beta": 101.43, "gamma": 108.44}, "sites": [["Ni", "2i", 0.3502, 0.7093, 0.2974], ["Rh", "1a", 0, 0, 0], ["Rh", "1b", 0, 0, 0.5], ["B", "2i", 0.3024, 0.6819, 0.7427], ["O", "2i", 0.0289, 0.6486, 0.8072], ["O", "2i", 0.0819, 0.8953, 0.2369], ["O", "2i", 0.3125, 0.4029, 0.6191], ["O", "2i", 0.3279, 0.8704, 0.6089], ["O", "2i", 0.4385, 0.201, 0.0607]], "relaxed_in": "r²SCAN+U (U = 2.4 eV on Ni)", "starting_structure": "a calculated one from the Alexandria database"}, "values": {"mean_charges_e": {"Ni": 1.4, "Rh": 1.79, "B": 2.42, "O": -1.12}, "charges_of_unlike_sites_e": {"Rh1": 1.86, "Rh2": 1.72, "O1": -1.23, "O2": -0.85, "O3": -1.21, "O4": -1.25, "O5": -1.06}, "mean_basin_volumes_Å3": {"Ni": 9.4, "Rh": 10.1, "B": 1.2, "O": 10.9}}, "ground_state": {"method": "r²SCAN+U", "program": "our DFT code", "energy_above_hull_meV_per_atom": 146, "magnetic_order": "ferrimagnetic"}, "notes_on_the_results": {"notes": ["The remaining notes are on the crystal's structure and ground state.", "The crystal's relaxation moved far from the starting structure.", "The crystal's relaxation began in space group C2/c with 16 atoms in the primitive cell, and didn't keep that symmetry.", "The crystal comes out as a metal with its U, which suits insulators: a U favours moments, and an order of charges or orbitals that would open a gap can be missed.", "The ground state leaves out spin–orbit coupling, which is strong on Rh, and can change or remove the moments, and with them the order and any gap."]}, "run_times": {"this_property": ["Our DFT code, r²SCAN+U single point with Bader charges (16 atoms, 700 k-points, spin-polarised): 2.2 min on 16 vCPUs (AMD EPYC)."]}}